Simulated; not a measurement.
{"formula": "Ba2LaReO6", "space_group": "Fm-3m", "property": "vacancy", "of": {"defect": "La vacancy", "charge": 0}, "method": {"name": "r²SCAN supercell, relaxed in a fixed cell", "program": "dft", "known_error": "In 25 pure metals the vacancy's energy was 0.3 eV from the measured one on average and up to 1.1 eV off; no alloy or metallic compound was checked, and of magnetic compounds only two oxides, whose O vacancies were 0.3 and 0.9 eV too high."}, "notes": ["The values leave out spin–orbit coupling.", "The remaining notes are on the crystal's structure and ground state.", "A real form can lie above another if it is made at high pressure or temperature. DFT can also misrank two forms, as r²SCAN puts rutile above anatase, and hcp Co above bcc.", "Without a U, r²SCAN can turn an insulating oxide or halide with moments into a metal.", "The magnetic orders were compared without spin–orbit coupling, which is strong on Re, and can change which is lowest.", "r²SCAN can give a metal moments that are too large, or that the real one lacks, and can choose the wrong order."], "caution": "The crystal's structure or ground state is in some doubt; see the notes after the results.", "structure": {"cell": {"a": 8.617}, "sites": [["Ba", "8c", 0.25, 0.25, 0.25], ["La", "4a", 0, 0, 0], ["Re", "4b", 0.5, 0.5, 0.5], ["O", "24e", 0.2727, 0, 0]], "relaxed_in": "r²SCAN", "starting_structure": "a calculated one from the Materials Project"}, "values": {"formation_energy_with_its_atom_put_in_its_element_eV": null, "element_as": null, "change_of_net_moment_muB": null}, "ground_state": {"method": "r²SCAN", "program": "dft", "energy_above_hull_meV_per_atom": 41, "magnetic_order": "ferromagnetic", "kind_of_order_is_decided_in_this_method": false}, "notes_on_the_results": {"notes": ["Its energy isn't settled. The crystal itself has a lower form, into which the defect lets it relax. With the atom put back, the supercell of 60 atoms relaxes to 6 meV per atom under the crystal, or 0.36 eV in all. There O has moved furthest, by 0.32 Å, and to within 0.1 Å the space group is C2/m. In a metal, so small a gain may come from the sampling of k-points. In a supercell of 60 atoms that repeats every 10.6 Å, the calculation gave 4.78 eV for the vacancy, against double hcp La (space group P6_3/mmc). The vacancy is set against the supercell relaxed without it, which lies 0.36 eV under the undistorted crystal. The cell's net moment changed by −3.00 μB. A lone vacancy's energy in this crystal may be very different, so nothing here counts as a value. A learned potential (PET-OMat) finds the crystal itself ready to distort, as DFT does, so DFT started from the undistorted crystal. Other minima weren't looked for, and one may be lower.", "The remaining notes are on the crystal's structure and ground state.", "Another structure of this formula, one built by analogy with a form of Ba₂ErReO₆, in space group C2/m, lies 11 meV per atom below the crystal.", "The magnetic order is undecided, since the lowest states are too close to rank with confidence.", "The Re ions lie on a symmetry axis and, by a rough count from the net moment, may have their d level partly filled. Uniform strains that split it led to no clearly lower state, but no run started from a Jahn–Teller distortion that alternates from ion to ion. So r²SCAN could have missed a gap that needs such a distortion, or an order of the orbitals or charges."]}, "run_times": {"this_property": ["The learned potential PET-OMat, relaxations of a supercell with a vacancy (59 atoms, 1 defect position): 49 s on 16 vCPUs (Intel Xeon).", "r²SCAN relaxation in a fixed cell, 3 runs (3×3×3 k-mesh, spin-polarised): from 87 s (59 atoms, 9 steps) to 2.4 min (60 atoms, 7 steps) on 16 vCPUs (Intel Xeon), summing to 5.7 min.", "r²SCAN single point, 2 runs (10 atoms, spin-polarised): 23 s (162 k-points) and 1.9 min (1,080 k-points) on 4 vCPUs (Intel Xeon).", "r²SCAN single point, 2 runs (180 k-points, spin-polarised): 4.0 min (59 atoms) and 6.8 min (60 atoms) on 16 vCPUs (Intel Xeon).", "Together these used 4.7 vCPU-hours.", "Its runs, timed or not, include those on the perfect crystal, but not any shared ones behind its element's energy."]}}